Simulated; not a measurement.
{"title": "Infrared bands before and after a step. H* + H* → H₂(g), at two neighbouring top atoms (Ge–H and Ge–H) on H-covered Si(111)", "sort": "recombinative desorption", "process": "epitaxy on Si from the vapour, or its doping, pretreatment or contamination", "equation": "H* + H* → H₂(g)", "surface": "H-covered Si(111): unreconstructed. Each dangling bond bears H. The site is two neighbouring top atoms (Ge and Ge), which each bear H. In the equation, * marks a group on the surface.", "series": [{"series": "recombinative desorption, as the face changes (reaction: H* + H* → H₂(g); crystal: Si; cover of the other sites: H; site's atoms: Ge and Ge)", "what_changes": "the face", "here": "(111), at two neighbouring top atoms (Ge–H and Ge–H)"}, {"series": "recombinative desorption, as the site's atoms change (reaction: H* + H* → H₂(g); crystal: Si; face: (111); cover of the other sites: H; site: two neighbouring top atoms)", "what_changes": "the site's atoms", "here": "at two neighbouring top atoms (Ge–H and Ge–H)"}, {"series": "recombinative desorption, as the reaction changes (crystal: Si; face: (111); cover of the other sites: H; site: two neighbouring top atoms; site's atoms: Ge and Ge)", "what_changes": "the reaction", "here": "H* + H* → H₂(g), at two neighbouring top atoms (Ge–H and Ge–H)"}], "method": {"structures": "The slab has 8 atomic layers, and was built at the bulk's r²SCAN+rVV10 lattice constants. Its lowest two layers are held, as is the underside's ending of H. The top's reconstruction and cover were chosen, and weren't tested against others. A learned potential (or in a few steps a rule) proposed the step's product, and r²SCAN+rVV10 in our DFT code relaxed it and the surface before the step. Lower forms may exist. The periodic cell is 11.53 by 11.53 Å at 120°, with about 10 Å of vacuum along z. For this record each method relaxed all but the 27 held atoms again, in that same cell, by our quasi-Newton optimiser on VASP's forces, to 0.015 eV/Å unless a doubt says otherwise.", "dft": "Plane-wave PAW DFT in VASP 6.6.1, with a cutoff of 520 eV, a 2×2 mesh of k-points shifted from Γ by 0.5 and 0.5 of a step, Gaussian smearing of 0.02 eV, a dipole correction, and no spin unless a note says so. A value is r²SCAN+rVV10's unless it names another method.", "vibrations": "Each method's force constants are from central differences of its forces, at ±0.03 Å, or ±0.015 Å for an H on C, N, O, F or another H. Only the atoms whose positions are listed move: the added and the reacting groups, some other groups whose bond to H the step stretches, shortens or turns, and some of the atoms that hold them. The others are held in place, and atoms that a translation of the slab relates share their constants.", "bands": "A band gathers nearby modes with one assignment, and gives their summed intensity and their mean wavenumber, weighted by the intensities of r²SCAN+rVV10's modes. Another method's modes, and those with every moving H replaced by D, are matched by overlap, and left out where that is poor. Modes under 300 cm⁻¹ aren't given, nor the slab's own, nor most that are dark because like groups move out of phase. A band's coupling is the kinetic energy that the held neighbours would have as free masses, as a share of its own. It's stated from 4%, where the band is less sure, and the band is left out from 8%, or from 30% for a ligand's own motion. Some that are given still lie among the slab's own phonons, and would mix with them.", "assignments": "Our code makes the assignments, by each bond's share of the potential energy and the bends' kinetic energies. Shares are rough for bends, and for bonds in a ring or a bridge, so a name with a share under half is unsure too. “On” lists a group's bonded neighbours, and a dash says nothing of a bond's order. A force constant is the Cartesian one between the bond's two atoms, along the bond, and not a valence one.", "intensities": "An intensity is the usual double-harmonic one, per mole of cells, for only the named directions of the field. The normal one is from the slope of the whole cell's dipole, so it includes the slab's screening, and is that for a field in the vacuum. That slope is found from the forces in fields of ±0.1 V/Å. The in-plane one sums both directions, from PBEsol's Born charges by perturbation theory, with no dipole correction. These are rough on so few k-points, and what their sum misses zero by is taken off the slab's own heavy atoms. ", "anharmonicity": "“With anharmonicity” is an estimate for stretches of H, which takes each bond as a Morse oscillator whose exponent is from DFT's forces at ±0.06 Å, with one exponent for all of a carbon's H. It's rough for hydrogen-bonded groups."}, "known_errors": ["Against 31 measured bands of groups on semiconductors, r²SCAN+rVV10's wavenumbers (with anharmonicity for stretches of H, and otherwise harmonic) are a median 0.6% off, or 12 cm⁻¹, with 12 too high. 30 are within 6%, and the worst is 7% off. Of 23 differences of 20 cm⁻¹ or more between like bands, 23 have the right sign, and their median error is 30%. That passed our marks, which were a median of 2.5%, nine in ten within 6%, four signs in five, and differences to 50%.", "Intensities weren't checked on surfaces. In 21 measured bands of 8 small gases, r²SCAN+rVV10's are a median 18% off, and lie between 0.7 and 1.6 times the measured ones, which are themselves unsure by 10 to 20%.", "On 10 structures, letting one more shell of atoms move moved the bands above 1200 cm⁻¹ by a median of under 0.1% (at most 0.9%), and moved or split the lower ones by a median 0.7% (at most 7.4%). The former's intensities of over 10 km/mol changed by a median of under 1% (at most 87%).", "On 10 structures, a cutoff of 800 eV with finer grids (or on a metal a finer k-mesh and semicore shells) moved the bands above 1200 cm⁻¹ by a median 0.4% (at most 0.9%), and moved or split the lower ones by a median 0.2% (at most 2.1%). The former's intensities of over 10 km/mol changed by a median 3% (at most 25%).", "Wavenumbers are unscaled, and are for this one structure at rest, with its periodic images moving in phase. Overtones, Fermi resonances, line widths, temperature, other conformers and sites, and coupling to groups that are held are all left out."], "before_the_step": {"moving_atoms": "Ge₂H₂", "modes_given": "6 of 12", "bands": [{"assignment": "Ge–H stretch of GeH on three Si", "at": "Ge1 Ge5", "modes": 2, "harmonic_per_cm": {"r²SCAN+rVV10": 2059, "rev-vdW-DF2": 1974, "PBEsol": 2006}, "range_per_cm": [2055, 2059], "with_anharmonicity_per_cm": 1978, "harmonic_with_D_per_cm": 1466, "normal_intensity_km_per_mol": {"r²SCAN+rVV10": 49, "rev-vdW-DF2": 46, "PBEsol": 37}, "in_plane_intensity_km_per_mol": {"PBEsol": 0.0}, "bond_Å": {"r²SCAN+rVV10": 1.542, "rev-vdW-DF2": 1.556, "PBEsol": 1.548}, "force_constant_eV_per_Å2": 14.9}, {"assignment": "bend of GeH on three Si", "at": "Ge1 Ge5", "modes": 4, "harmonic_per_cm": {"r²SCAN+rVV10": 572, "rev-vdW-DF2": 552, "PBEsol": 549}, "range_per_cm": [568, 579], "harmonic_with_D_per_cm": 409, "normal_intensity_km_per_mol": {"r²SCAN+rVV10": 0.0, "rev-vdW-DF2": 0.0, "PBEsol": 0.0}, "in_plane_intensity_km_per_mol": {"PBEsol": 1200}}], "agreement": "rev-vdW-DF2's wavenumbers lie a mean 3.8% below r²SCAN+rVV10's. PBEsol's wavenumbers lie a mean 3.3% below r²SCAN+rVV10's.", "positions_Å": "Ge1 0.00 2.21 16.43; Ge5 1.93 5.55 16.43; H89 1.93 5.55 17.97; H90 0.00 2.21 17.97"}, "difference_spectrum": {"about": "r²SCAN+rVV10's harmonic spectrum of the moving groups alone, after the step less before, for a field along the normal, with Gaussian lines 20 cm⁻¹ wide at half height. These are its largest peaks above 950 cm⁻¹ that come from the bands given, each as the km/mol of one line of the same height. A band that only shifts makes a loss beside a gain, though one of the two can be too low or too weak to be listed. Gases aren't included. Nor are any groups that were held, whose intensities can change by as much or more, as an adsorbate screens or turns them.", "peaks": [{"per_cm": 2059, "loss": 49, "mostly": "Ge–H stretch of GeH on three Si"}]}, "notes": ["No bands were calculated after the step, where the reacting site has only bare atoms."], "run_times": ["r²SCAN+rVV10 relaxation in VASP, after a rough warm-up in PBEsol (90 atoms): 965 s on 32 vCPUs (AMD EPYC).", "r²SCAN+rVV10 force constants and dipole derivatives by finite differences in VASP, after a rough warm-up in PBEsol (90 atoms): 5,733 s on 32 vCPUs (Intel Xeon).", "r²SCAN+rVV10 forces in two fields along the normal in VASP, after a rough warm-up in PBEsol (90 atoms): 720 s on 32 vCPUs (AMD EPYC).", "rev-vdW-DF2 relaxation in VASP, after a rough warm-up in PBEsol (90 atoms): 675 s on 16 vCPUs (AMD EPYC).", "rev-vdW-DF2 force constants and dipole derivatives by finite differences in VASP, after a rough warm-up in PBEsol (90 atoms): 5,335 s on 16 vCPUs (AMD EPYC).", "rev-vdW-DF2 forces in two fields along the normal in VASP, after a rough warm-up in PBEsol (90 atoms): 636 s on 16 vCPUs (AMD EPYC).", "PBEsol relaxation in VASP, after a rough warm-up in PBEsol (90 atoms): 318 s on 16 vCPUs (Intel Xeon).", "PBEsol force constants and dipole derivatives by finite differences in VASP, after a rough warm-up in PBEsol (90 atoms): 2,683 s on 16 vCPUs (AMD EPYC).", "PBEsol Born charges by perturbation theory in VASP, after a rough warm-up in PBEsol (90 atoms): 3,291 s on 16 vCPUs (AMD EPYC).", "PBEsol forces in two fields along the normal in VASP, after a rough warm-up in PBEsol (90 atoms): 481 s on 16 vCPUs (AMD EPYC)."]}